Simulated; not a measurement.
{"formula": "YB2C2", "space_group": "I4/mcm", "property": "electric field gradients and quadrupole couplings", "method": {"name": "r²SCAN", "program": "dft", "known_error": "In our tests on 74 crystals, 83 quadrupole couplings of various elements lay typically 10% from the measured ones, and within 25% four times in five, though small ones can be far off."}, "notes": ["The gradients are for atoms at rest. Vzz is the tensor's principal value of largest size. A coupling is the size of eQVzz/h, for the isotope's tabulated quadrupole moment Q (Stone, IAEA, INDC(NDS)-0833, 2021)."], "caution": "Some of these results are doubtful; see the notes after them.", "structure": {"cell": {"a": 5.33, "c": 7.204}, "sites": [["Y", "4a", 0, 0, 0.25], ["B", "8h", 0.1366, 0.6366, 0], ["C", "8h", 0.3375, 0.8375, 0]], "relaxed_in": "r²SCAN", "starting_structure": "a calculated one from the Alexandria database"}, "values": {"sites": {"Y": {"Vzz_1e21_V_per_m2": 0.98, "asymmetry": 0.0}, "B": {"Vzz_1e21_V_per_m2": 1.32, "asymmetry": 0.31, "Vzz_axis": "along c", "isotope": "11B", "quadrupole_coupling_size_MHz": 1.3, "highest_NQR_line_MHz": 0.66}, "C": {"Vzz_1e21_V_per_m2": 2.15, "asymmetry": 0.15}}}, "ground_state": {"method": "r²SCAN", "program": "dft", "energy_above_hull_meV_per_atom": 13, "magnetic_order": "none"}, "notes_on_the_results": {"notes": ["By Löwdin's projections, B's p orbital along the axis of Vzz holds 0.78 electrons, and the two across it 0.80 each on average. These counts move charge from anions to cations, so they compare only between sites with like neighbours, and to about 0.03 electron. In our tests an imbalance of under 0.2 electron followed the gradient poorly.", "At Y and C, a coarser mesh of k-points may change the gradient by up to a quarter, or by 0.04 × 10²¹ V/m² where it is small.", "The remaining notes are on the crystal's structure and ground state.", "The crystal lies 13 meV per atom above another structure of this formula, one from the Materials Project in space group P4/mbm."]}, "run_times": {"this_property": ["r²SCAN single point with electric field gradients (10 atoms, 16×16×16 k-mesh): 7 s on 16 vCPUs (AMD EPYC).", "r²SCAN single point with electric field gradients (10 atoms, 12×12×12 k-mesh): 14 s on 4 vCPUs (AMD EPYC).", "r²SCAN single point (10 atoms, 10×10×10 k-mesh): 12 s on 4 vCPUs (AMD EPYC).", "Together these used 3.6 vCPU-minutes."]}}